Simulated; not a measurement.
{"formula": "RbCaRuCl6", "space_group": "P312", "property": "magnetic ordering temperature, exchange couplings and magnons", "method": {"name": "r²SCAN+rVV10 fit to collinear orders' energies, with a classical Monte Carlo", "program": "The DFT code and UppASD 6.0.2", "known_error": "On insulators in our tests, it came within a quarter of the measured ordering temperature for 8 of 17, and was mostly too high."}, "notes": ["These values belong to the calculated collinear order, which may well not be the real one, and another order would have others.", "The couplings are from the energies of collinear orders, with the relaxed crystal held. 10 runs were made, in cells of up to 36 atoms. The k-meshes have 18 to 48 points.", "The model leaves out anisotropy, which can hold a collinear order against a small gain.", "The Curie–Weiss temperature is much rougher than an ordering temperature, and can have the wrong sign where couplings compete.", "A coupling's neighbours are the number of such pairs that an atom of its first site has, on average.", "With the same couplings, quantum spins S would have mean-field and Curie–Weiss temperatures (S + 1)/S times as large as these classical ones.", "The remaining notes are on the crystal's structure and ground state.", "Without a U, the gap in r²SCAN+rVV10 of a compound with moments on an open d shell can be several times too narrow.", "r²SCAN+rVV10 can choose the wrong magnetic order, or give one to a crystal that really has none."], "caution": "Some of these results are doubtful; see the notes after them.", "structure": {"cell": {"a": 6.63, "c": 7.112}, "sites": [["Rb", "1a", 0, 0, 0], ["Ca", "1d", "1/3", "2/3", 0.5], ["Ru", "1f", "2/3", "1/3", 0.5], ["Cl", "6l", 0.3782, 0.0389, 0.6953]], "relaxed_in": "r²SCAN+rVV10", "starting_structure": "a calculated one from the Alexandria database"}, "values": {"neel_temperature_K": null, "mean_field_temperature_K": null, "curie_weiss_temperature_K": -3.8, "model_keeps_the_order": false, "magnon_bandwidth_meV": null, "mean_spins_with_what_they_induce_μB": {"Ru": 1.0}, "chief_couplings": [{"pair": "Ru–Ru", "distance_Å": 6.63, "neighbours": 6, "spins": "67% opposed", "J_meV": -0.09}, {"pair": "Ru–Ru", "distance_Å": 7.11, "neighbours": 2, "spins": "opposed", "J_meV": -0.23}]}, "ground_state": {"method": "r²SCAN+rVV10", "program": "dft", "energy_above_hull_meV_per_atom": 69, "magnetic_order": "antiferromagnetic", "kind_of_order_is_decided_in_this_method": false}, "notes_on_the_results": {"notes": ["They are fitted to E = −Σ J e·e over pairs of unit vectors, so a positive J favours parallel spins. There are 2 couplings, out to 7.1 Å, which take in those of longer bonds. The fit misses the energies by 0.00 meV per spin, where those energies span 0.81 meV per spin.", "All of one atom's couplings add up to: Ru +0.63 meV. In such a sum each counts as positive where it favours this order. In the model, parallel spins lie 0.81 meV per spin above this order, with the structure held.", "Cooled in UppASD, the model ends in a spiral or canted state, 0.04 meV per spin below this order. That gain is 12.4% of the cooled state's energy. In that state the Ru–Ru pairs at 6.63 Å that are parallel in this order have a mean cosine of −0.50, and the Ru–Ru pairs at 6.63 Å that are opposed in this order have a mean cosine of −0.50.", "In a classical Monte Carlo (UppASD) the cooled state orders at 1.5 K, against 2.8 K in mean field. Since that state isn't the collinear order that was calculated, neither of its temperatures is given as a value.", "The remaining notes are on the crystal's structure and ground state.", "The magnetic order is undecided, since the lowest states are too close to rank with confidence.", "The gap depends on the order: in r²SCAN+rVV10 and on the same k-points, another state, with a net moment of 1.0 μB per formula unit, has a gap that is 0.15 eV narrower.", "The ground state leaves out spin–orbit coupling, which is strong on Ru, and can change or remove the moments, and with them the order and any gap."]}, "run_times": {"this_property": ["r²SCAN+rVV10 single point, 10 runs (spin-polarised): from 11 s (18 atoms, 48 k-points) to 50 s (36 atoms, 18 k-points) on 16 vCPUs, summing to 4.3 min.", "UppASD, classical Heisenberg Monte Carlo temperature scan with the model's ground state (2 spins and 8 couplings per cell, supercells of some thousands of spins): 33 s on 16 vCPUs (AMD EPYC).", "Together these used 77 vCPU-minutes."]}}